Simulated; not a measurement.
{"what": "The passage of one Sb atom through monolayer 1H-MoSe₂ with two neighbouring empty Se columns.", "series": ["Metals through monolayer 1H-MoSe₂ with two neighbouring empty Se columns (the metal changes)", "Sb through openings in monolayer 1H-MoSe₂ (the opening changes)"], "method": "Plane-wave PAW DFT in our DFT code, with a smooth cutoff about 450 eV, Gaussian smearing of 0.01 eV, a dipole correction and a search for lower electronic states at each minimum and top. Structures, and every value that names no other method, are from r²SCAN+rVV10 on Γ alone, at its own lattice constant. The values of HSE06+rVV10, rev-vdW-DF2, RPBE are single points at those structures, and not their own minima or saddles. HSE06's rVV10 has our DFT code's own fitted damping. RPBE has no dispersion. Each value under energies includes the change that r²SCAN+rVV10 gave on a Γ-centred 3×3 k-mesh. The periodic cell is neutral, with one guest, and the sheet free-standing, with no substrate, metal film or field. Energies are static, with no zero-point or thermal terms, and with collinear spin and no spin–orbit coupling.", "search": "The learned potential PET-MAD-S 1.6 proposed the structures: it dropped the atom on up to ten spots of each face (or of one, where they're alike) and put it at 16 random places in the sheet, all within 3.1 Å of the defect's middle, and relaxed 12 ways through, of which 1 had its minima relaxed in DFT. The minima and tops given here were then relaxed in r²SCAN+rVV10, with every atom free and the cell fixed, the tops by a climbing elastic band. The atom was also dropped into the widest channel in r²SCAN+rVV10 itself. The path is the lowest over all those hops, which may be joined through copies by symmetry. Hops that looked far lower than the highest weren't climbed. No path was tried on which the atom stays behind in place of one of the sheet's, so a lower route may exist.", "lab_check": "The barriers are unchecked, as we found no measured one for a metal's passage through a known opening. Against related measurements, mostly on supported sheets or bulk crystals, r²SCAN+rVV10 missed two of our marks. Taking a top under the free atom's energy plus 0.3 eV as passable, it gave 4 of 5 reported outcomes (3 of them inferred with DFT's help), but not the only one that was blocked, Au at bilayer silica. For K on graphene it gave a binding 46% (0.46 eV) stronger, and a height just over 7% lower, than those on graphite, against marks of 25% and 7%. It met our marks on 6 bond lengths in graphene's holes (1.2% off on average; 4 are EXAFS fits of N-doped carbon powders) and on adatoms' sites and magnetism (5 of 6 right, but not Co's site).", "known_errors": "The search can miss a lower path or minimum. A second one, with other random starts and twice the effort, moved 5 of 58 random cases' barriers by over 0.1 eV: one down by 0.4 eV (53%), and four up by 8 to 14%. Another learned potential led DFT to a barrier over 0.1 eV lower in 2 of 27 (by 4 to 5%), and to such a deeper minimum in 1 of 28 (by 7% of its binding). Cells about twice as large moved 10 barriers by 0.05 eV on average (1.5% of their mean, but 45% of the smallest), and their binding energies by up to 7%, though the cases that depend most on the k-mesh weren't among them. In 4 cases VASP, on the same structures, differed by up to 0.02 eV in the barrier (at most 8%) and up to 0.13 eV in the binding energy (29% of that one).", "definitions": "A minimum counts if the guest has pulled none of the sheet's atoms from its place and lies within 3.9 Å of the defect's axis, or else only where no other was found. A landing is the lowest such one that an atom dropped from that side relaxed into, which can lie within the sheet, or at which the proposed paths stopped at over 2.2 Å from the middle on that side, if the way from there has the same top. A barrier is the path's top over that landing, so it leaves out the energy to get away again afterwards. The binding energy is the free atom's and the empty sheet's, less that of the deepest minimum that counts, which needn't lie on the path. A height is over the sheet's middle plane, as that lies about the atom. The solid metal is rhombohedral Sb.", "empty_sheet": {"cell": "Mo27Se50", "unstrained_lattice_constant_A": 3.304, "faces_are_alike": true, "widest_straight_channel_radius_to_the_nuclei_A": 2.0, "cell_moment_muB": {"r²SCAN+rVV10": 0.0, "HSE06+rVV10": 0.0, "rev-vdW-DF2": 0.0, "RPBE": 0.0}, "highest_filled_and_lowest_empty_level_from_the_upper_vacuum_eV": {"r²SCAN+rVV10": [-5.41, -4.77], "HSE06+rVV10": [-5.7, -4.52]}, "about": "This is the lowest form that was found from starts near the plain cut. One whose atoms have hopped to other sites could be lower.", "largest_move_as_the_opening_relaxed_A": 1.86}, "free_atom_moment_muB": {"r²SCAN+rVV10": 3.0, "HSE06+rVV10": 3.0, "rev-vdW-DF2": 3.0, "RPBE": 3.0}, "outcome": "In r²SCAN+rVV10 the opening holds the atom 3.1 eV more tightly than the perfect sheet does, so getting away costs more than passing.", "energies": {"barrier_from_above_eV": {"r²SCAN+rVV10": 1.36, "HSE06+rVV10": 0.89, "rev-vdW-DF2": 1.43, "RPBE": 1.77}, "binding_energy_eV": {"r²SCAN+rVV10": 3.4, "HSE06+rVV10": 3.78, "rev-vdW-DF2": 3.59, "RPBE": 2.64}, "top_over_the_free_atom_eV": {"r²SCAN+rVV10": -2.03, "HSE06+rVV10": -2.89, "rev-vdW-DF2": -2.16, "RPBE": -0.88}, "deepest_minimum_over_the_solid_metal_eV": {"r²SCAN+rVV10": -0.6}, "top_over_the_solid_metal_eV": {"r²SCAN+rVV10": 0.76}, "deepest_minimum_over_an_adatom_on_the_perfect_sheet_eV": {"r²SCAN+rVV10": -3.11, "HSE06+rVV10": -3.44, "rev-vdW-DF2": -3.24, "RPBE": -2.72}, "top_over_an_adatom_on_the_perfect_sheet_eV": {"r²SCAN+rVV10": -1.75, "HSE06+rVV10": -2.54, "rev-vdW-DF2": -1.81, "RPBE": -0.95}}, "agreement": {"barrier_from_above": "The 4 functionals span 0.88 eV (65% of r²SCAN+rVV10's value), and agree on the sign.", "binding_energy": "The 4 functionals span 1.14 eV (34% of r²SCAN+rVV10's value), and agree on the sign.", "top_over_the_free_atom": "The 4 functionals span 2.01 eV (99% of r²SCAN+rVV10's value), and agree on the sign."}, "rates": {"about": "log₁₀ of the passages a second of an atom at the upper landing, by Arrhenius's law with an assumed, and not calculated, attempt frequency of 10¹³ per second. It leaves out getting away on the far side, and the atom's leaving by easier ways.", "at_100_C": {"r²SCAN+rVV10": -5.4, "HSE06+rVV10": 1.0, "rev-vdW-DF2": -6.3, "RPBE": -10.9, "spread_in_decades": 11.9}, "at_400_C": {"r²SCAN+rVV10": 2.8, "HSE06+rVV10": 6.3, "rev-vdW-DF2": 2.3, "RPBE": -0.3, "spread_in_decades": 6.6}}, "landing_from_above": {"height_A": 1.89, "nearest_neighbours_A": {"Mo": [2.71, 2.81, 2.81]}, "guest_hirshfeld_moment_muB": 0.02, "guest_bader_charge_e": 0.02, "sheet_bonds_opened": ["Mo–Se from 2.53 to 3.99 Å", "Mo–Mo from 2.35 to 3.53 Å"], "sheet_bonds_made": ["Mo–Se from 4.20 to 2.55 Å"], "largest_move_of_a_sheet_atom_A": 1.85, "cell_moment_muB": {"r²SCAN+rVV10": 1.0, "HSE06+rVV10": 1.0, "rev-vdW-DF2": 1.0, "RPBE": 1.0}, "highest_filled_and_lowest_empty_level_from_the_upper_vacuum_eV": {"r²SCAN+rVV10": [-5.32, -4.92], "HSE06+rVV10": [-5.58, -4.8]}}, "top_of_the_path": {"height_A": 0.34, "nearest_neighbours_A": {"Mo": [2.54, 2.56, 2.6]}, "guest_hirshfeld_moment_muB": 0.05, "guest_bader_charge_e": -0.28, "sheet_bonds_opened": ["Mo–Mo from 2.52 to 3.17 Å", "Mo–Se from 2.53 to 4.69 Å", "Mo–Se from 2.53 to 4.68 Å", "Mo–Mo from 2.35 to 3.24 Å"], "sheet_bonds_made": ["Mo–Se from 3.78 to 2.65 Å", "Mo–Se from 3.78 to 2.72 Å", "Mo–Se from 4.20 to 2.57 Å", "Mo–Se from 4.20 to 2.59 Å"], "largest_move_of_a_sheet_atom_A": 1.71, "cell_moment_muB": {"r²SCAN+rVV10": 1.0, "HSE06+rVV10": 1.0, "rev-vdW-DF2": 1.0, "RPBE": 1.0}, "highest_filled_and_lowest_empty_level_from_the_upper_vacuum_eV": {"r²SCAN+rVV10": [-4.94, -4.75], "HSE06+rVV10": [-5.24, -4.62]}, "energy_of_bending_the_sheet_alone_eV": 2.93}, "path": {"about": "From above to below, in r²SCAN+rVV10, without the finer mesh. Energies count from the landing from above, and the images' include the smearing's entropy.", "steps": [{"minimum_eV": 0.0, "height_A": 1.89, "nearest_neighbours_A": {"Mo": [2.71, 2.81, 2.81]}}, {"hop": "climbed", "top_eV": 0.42, "images_height_A": [1.89, 1.96, 1.96, 1.95, 2.07], "images_eV": [0.0, 0.17, 0.42, 0.3, 0.24], "images_cell_moment_muB": [1.0, 1.0, 1.0, 1.0, 1.0]}, {"minimum_eV": 0.24, "height_A": 2.07, "nearest_neighbours_A": {"Mo": [2.73, 2.76, 2.87]}}, {"hop": "climbed", "top_eV": 1.36, "images_height_A": [2.07, 1.6, 1.4, 1.01, 0.34, 0.0], "images_eV": [0.24, 0.67, 1.19, 1.18, 1.36, 1.26], "images_cell_moment_muB": [1.0, 1.0, 1.0, 1.0, 1.0, 1.0]}, {"minimum_eV": 1.26, "height_A": 0.0, "nearest_neighbours_A": {"Mo": [2.5, 2.52, 2.61]}}, {"hop": "a copy of another by symmetry", "top_eV": 1.36, "images_height_A": [-0.0, -0.34, -1.01, -1.4, -1.6, -2.07], "images_eV": [1.26, 1.36, 1.18, 1.19, 0.67, 0.24], "images_cell_moment_muB": [1.0, 1.0, 1.0, 1.0, 1.0, 1.0]}, {"minimum_eV": 0.24, "height_A": -2.07, "nearest_neighbours_A": {"Mo": [2.73, 2.76, 2.87]}}, {"hop": "a copy of another by symmetry", "top_eV": 0.42, "images_height_A": [-2.07, -1.95, -1.96, -1.96, -1.89], "images_eV": [0.24, 0.3, 0.42, 0.17, 0.0], "images_cell_moment_muB": [1.0, 1.0, 1.0, 1.0, 1.0]}, {"minimum_eV": 0.0, "height_A": -1.89, "nearest_neighbours_A": {"Mo": [2.71, 2.81, 2.81]}}], "crosses_this_far_from_the_axis_A": 0.9}, "structures": {"about": "Cartesian positions in Å, from r²SCAN+rVV10, of the guest and of 24 of the sheet's atoms about its way.", "cell": [[14.866, 8.583, 0.0], [-14.866, 8.583, 0.0], [0.0, 0.0, 17.0]], "empty": ["Mo 2.14 -0.85 0.00", "Se 3.93 -1.35 1.68", "Se 3.93 -1.35 -1.68", "Se -3.90 1.49 1.64", "Se -3.90 1.49 -1.64", "Mo -0.38 -0.86 0.00", "Mo -2.23 2.57 0.00", "Se -2.41 4.35 1.70", "Se -2.41 4.35 -1.70", "Mo 0.11 2.32 0.00", "Se 0.83 0.56 1.72", "Se 0.83 0.56 -1.72", "Mo -0.78 5.26 0.00", "Se 0.81 4.11 1.64", "Se 0.81 4.11 -1.64", "Mo 4.16 2.47 0.00", "Mo -2.32 -3.28 0.00", "Se -0.70 -4.23 1.68", "Se -0.70 -4.23 -1.68", "Mo 0.88 -3.24 0.00", "Se 2.47 -4.24 -1.67", "Mo -3.90 -0.42 0.00", "Se -2.21 -1.35 1.67", "Se -2.21 -1.35 -1.67"], "landing_from_above": ["Sb -0.73 1.28 1.91", "Mo 2.19 -0.55 0.11", "Se 4.02 -1.42 1.68", "Se 3.88 -1.25 -1.61", "Se -4.12 1.47 1.65", "Se -4.06 1.43 -1.69", "Mo -0.39 -0.79 0.04", "Mo -2.48 2.38 0.01", "Se -2.48 4.26 1.65", "Se -2.42 4.24 -1.68", "Mo 1.05 2.21 0.09", "Se 2.54 1.29 1.79", "Se 0.70 0.58 -1.76", "Mo -0.80 5.16 0.00", "Se 0.83 4.21 1.70", "Se 0.90 4.10 -1.59", "Mo 4.12 2.39 0.13", "Mo -2.39 -3.28 0.02", "Se -0.75 -4.23 1.68", "Se -0.74 -4.19 -1.63", "Mo 0.81 -3.15 0.04", "Se 2.39 -4.16 -1.66", "Mo -4.00 -0.42 0.00", "Se -2.28 -1.37 1.69", "Se -2.20 -1.34 -1.62"], "top_of_the_path": ["Sb -0.66 0.63 0.37", "Mo 2.27 -0.74 0.03", "Se 4.00 -1.43 1.66", "Se 3.97 -1.43 -1.64", "Se -4.04 1.47 1.68", "Se -3.98 1.47 -1.61", "Mo -0.68 -1.90 0.10", "Mo -2.38 2.55 0.05", "Se -2.44 4.36 1.72", "Se -2.43 4.32 -1.67", "Mo 0.85 2.66 -0.03", "Se 2.36 1.33 1.62", "Se 2.30 1.28 -1.63", "Mo -0.81 5.28 0.01", "Se 0.84 4.37 1.72", "Se 0.80 4.40 -1.76", "Mo 4.04 2.34 -0.03", "Mo -2.75 -3.46 0.01", "Se -0.71 -4.05 1.64", "Se -0.72 -4.05 -1.56", "Mo 1.24 -3.38 0.03", "Se 2.61 -4.29 -1.76", "Mo -4.12 -0.44 0.03", "Se -2.60 -1.57 1.74", "Se -2.47 -1.49 -1.63"]}, "run_times": ["relaxation with r²SCAN+rVV10 in our DFT code (3 atoms): 7 s on 8 vCPUs (AMD EPYC).", "starting structures, relaxed by the learned potential PET-MAD-S 1.6 (77 atoms): 75 s on 4 vCPUs (AMD EPYC).", "r²SCAN+rVV10 relaxations in our DFT code, with searches for lower electronic states, 23 runs (77 to 78 atoms): 185 to 1,978 s each on 16 vCPUs (AMD EPYC, Intel Xeon).", "a search for resting places and paths, by the learned potential PET-MAD-S 1.6 (78 atoms): 1,943 s on 8 vCPUs (Intel Xeon).", "r²SCAN+rVV10 climbing elastic band in our DFT code, with a search for lower electronic states at its top, 2 runs (78 atoms): 2,949 to 3,136 s each on 16 vCPUs (AMD EPYC, Intel Xeon).", "single points in our DFT code, with searches for lower electronic states, by r²SCAN+rVV10, rev-vdW-DF2, RPBE, 4 runs (1 to 78 atoms): 48 to 847 s each on 16 vCPUs (AMD EPYC).", "HSE06+rVV10 single point in our DFT code, started from r²SCAN+rVV10's, with searches for lower electronic states, 2 runs (78 atoms): 51 to 105 s each on one H100.", "single points in our DFT code, with searches for lower electronic states, by r²SCAN+rVV10 (77 atoms): 1,135 s on 16 vCPUs (AMD EPYC).", "HSE06+rVV10 single point in our DFT code, started from r²SCAN+rVV10's, with searches for lower electronic states, 2 runs (1 to 77 atoms): 15 to 102 s each on one H200.", "r²SCAN+rVV10 relaxation of the solid metal in our DFT code (2 atoms): 16 s on 8 vCPUs (AMD EPYC)."]}